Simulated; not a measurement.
{"formula": "Ti5SnSi2", "space_group": "I4/mcm", "property": "orbital make-up of the electronic states", "method": {"name": "r²SCAN, with Löwdin's projections of the states", "program": "our DFT code", "known_error": "In our tests on 61 crystals, our DFT code and VASP agreed within 0.05 eV on a centre and 1 point on a share nine times in ten, but another choice of orbitals often changes a share by 10 to 60% of itself, and typically moves a centre by 0.1 eV, or by 0.3 for an early metal's d and 0.7 for a metal's p."}, "notes": ["Our DFT code projects the states on free atoms' orbitals, made orthogonal by Löwdin's method, and our own script averages over energy, so counts and shares are approximate.", "A shell's centre is the mean energy of the middle 80% of its filled states, over all its element's atoms, and its marks are the means around their 10% and 90% points. Its count includes its share of the bonds, so a formally empty shell has one too.", "Energies are from the Fermi level, and states are counted down to −17 eV. A shell may have gaps between its marks, so its centre is a mean and needn't be a level. Weight in a distant band can pull a mark far out, and the centre too.", "Densities of states are of both spins, and are converged to about 5%, except beside narrow peaks and in dips. Those at the Fermi level are averaged over about 0.1 eV, so beside a steep edge they take in its tail.", "The rest of the states lies in shells that aren't named, such as most elements' outer s, or in no orbital, as between the atoms. Most metals' empty p shells aren't projected on, so their neighbours' counts and shares take in part of that weight.", "These states are calculated without spin–orbit coupling, which would split Sn 5p.", "The remaining notes are on the crystal's structure and ground state.", "r²SCAN can give a metal moments that are too large, or that the real one lacks, and can choose the wrong order."], "structure": {"cell": {"a": 6.682, "c": 11.927}, "sites": [["Ti", "4c", 0, 0, 0], ["Ti", "16l", 0.1639, 0.6639, 0.1427], ["Sn", "4a", 0, 0, 0.25], ["Si", "8h", 0.3696, 0.8696, 0]], "relaxed_in": "r²SCAN", "starting_structure": "a calculated one from the Alexandria database"}, "values": {"filled_shells": {"Ti 3d": {"electrons_per_atom": 3.0, "centre_eV": -1.4, "lower_mark_eV": -4.4, "upper_mark_eV": -0.3}, "Sn 5s": {"electrons_per_atom": 1.3, "centre_eV": -8.14, "lower_mark_eV": -8.6, "upper_mark_eV": -5.7}, "Sn 5p": {"electrons_per_atom": 3.3, "centre_eV": -2.74, "lower_mark_eV": -4.6, "upper_mark_eV": -1.5}, "Si 3p": {"electrons_per_atom": 3.1, "centre_eV": -3.18, "lower_mark_eV": -6.0, "upper_mark_eV": -1.5}}, "states_at_the_fermi_level_per_eV_per_atom": 0.76, "mean_states_per_eV_per_atom_in_ranges_from_the_fermi_level": {"−1.5 to 0 eV": 0.86, "−0.3 to 0 eV": 0.86, "0 to 0.3 eV": 0.74, "0 to 1.5 eV": 0.66}, "shares_at_the_fermi_level_percent": {"Ti 3d": 87, "Si 3p": 4, "Sn 5p": 2, "the rest": 7}, "states_at_the_fermi_level_per_eV_per_atom_of_its_element": {"Ti 3d": 1.05, "Sn 5s": 0.008, "Sn 5p": 0.14, "Si 3p": 0.11}}, "ground_state": {"method": "r²SCAN", "program": "our DFT code", "energy_above_hull_meV_per_atom": 34, "magnetic_order": "antiferromagnetic"}, "notes_on_the_results": {"notes": ["Within 1.5 eV of the Fermi level the density of states, per eV and atom and averaged over about 0.1 eV, is highest (1.35) at −0.65 eV. It stays above half of that from −0.93 to +0.47 eV. Within 1.5 eV of the Fermi level it is lowest (0.34) at +0.75 eV."]}, "run_times": {"this_property": ["Our DFT code, r²SCAN single point with density of states (32 atoms, 108 k-points, 600-point k-mesh for the density of states, spin-polarised): 1.8 min on 16 vCPUs (AMD EPYC)."]}}